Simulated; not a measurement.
{"formula": "SrPb(CN2)Cl2", "space_group": "Cm", "property": "refractive index and optical absorption", "method": {"name": "r²SCAN by independent particles, moved to HSE06's gap, without excitons, local fields, phonons or spin–orbit coupling", "program": "dft", "known_error": "In our tests on 54 crystals with direct gaps over 1.2 eV, it missed the refractive index measured below the gap by 3% on average, while Abbe numbers were about a quarter too high, and absorption near the edge was often only half the measured."}, "notes": ["Local fields, which are strong in a molecule or a molecular ion, would lower the index most along its bonds, and can halve the birefringence. If p, d or f levels of Pb form a band edge, spin–orbit coupling mixes them, which can brighten a weak or forbidden transition, though not one that parity forbids, and can shrink the spread between polarisations.", "The onsets share the error of HSE06's gap. In our tests on ten halides of Tl or Pb, HSE06 without spin–orbit coupling missed the measured gap by 0.3 eV on average, either way.", "In our tests on five halides of Tl or Pb, HSE06's gap with the coupling was 0.4 to 1.0 eV narrower than the measured one.", "Coordinates of k are in the reciprocal axes of the conventional cell.", "The remaining notes are on the crystal's structure and ground state.", "Without spin–orbit coupling, the gap in r²SCAN of a halide of Tl or Pb is typically about 10% too narrow.", "With spin–orbit coupling a gap in r²SCAN is usually too narrow, so it needn't be nearer the real one than the gap without."], "caution": "Some of these results are doubtful; see the notes after them.", "structure": {"cell": {"a": 9.674, "b": 4.21, "c": 7.416, "beta": 97.99}, "sites": [["Sr", "2a", 0, 0, 0], ["Pb", "2a", 0.3693, 0, 0.5478], ["C", "2a", 0.6815, 0, 0.7618], ["N", "2a", 0.5648, 0, 0.8093], ["N", "2a", 0.7994, 0, 0.7177], ["Cl", "2a", 0.0527, 0, 0.4095], ["Cl", "2a", 0.3093, 0, 0.0992]], "relaxed_in": "r²SCAN", "starting_structure": "a calculated one from the Open Quantum Materials Database"}, "values": {"refractive_index_at_long_wavelengths": 1.98, "electronic_permittivity": 3.93, "refractive_index_at_589_nm": 2.04, "refractive_index_at_589_nm_by_polarisation": {"at 21° from c": 1.91, "along b": 1.93, "at 13° from a": 2.27}, "birefringence_at_long_wavelengths": 0.321, "birefringence_at_589_nm": 0.364, "abbe_number": 22, "onset_of_direct_absorption_at_1_per_μm_eV": 4.12, "onset_above_band_gap_eV": 0.1, "onset_of_direct_absorption_at_10_per_μm_eV": 4.79, "direct_absorption_at_589_nm_per_μm": 0, "efficiency_of_an_ideal_solar_cell_0.5_μm_thick_by_direct_absorption_percent": 0.0}, "ground_state": {"method": "r²SCAN", "program": "dft", "energy_above_hull_meV_per_atom": 6, "magnetic_order": "none"}, "notes_on_the_results": {"notes": ["Every transition is moved up by 0.55 eV, which makes the least direct gap 4.02 eV, as in HSE06. That is also its band gap.", "The transition across r²SCAN's least direct gap, at the zone-boundary point k = (1, 0, −0.5), is weak: its Kane energy 2|p|²/m is 0.70 eV, as a mean over polarisations. The first transition at that point whose mean Kane energy is 1 eV or more lies 1.02 eV higher.", "Some polarisation reaches 1 per μm at 4.04 eV, and at 4.66 eV all of them do, a spread of 0.62 eV. The first polarisation lies at 32° from a and the last along b, 90° apart.", "Up to 11 eV, the mean ε₂, smoothed by 0.1 eV, has peaks of 7.1 at 5.6 eV, 5.0 at 6.9 eV, 3.6 at 9.1 eV and 3.5 at 10.5 eV.", "Spin–orbit coupling, which is left out, narrows the least direct gap by 0.49 eV, and may move the onsets by as much."]}, "run_times": {"this_property": ["HSE06 single point with band energies (7 atoms, 36 k-points, bands at 4 k-points): 18 s on 16 vCPUs (Intel Xeon).", "r²SCAN single point with independent-particle optics (7 atoms, 108 k-points, 60 bands, k·p interpolation between the k-points): 46 s on 4 vCPUs (Intel Xeon).", "r²SCAN single point with independent-particle optics (7 atoms, 108 k-points, 1 k-point for the optics, 19 empty bands): 21 s on 4 vCPUs (Intel Xeon).", "Together these used 9.3 vCPU-minutes."]}}